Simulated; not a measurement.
{"formula": "Sc3N2", "space_group": "P-3m1", "property": "relaxed structure and formation energy", "method": {"name": "r²SCAN", "program": "dft", "known_error": "On compounds other than oxides and halides in our tests, it missed measured formation enthalpies by 0.06 eV per atom and volumes by 1.6% on average. Its competing phases and elements may have used any of our builds. Put on one zero, their energies agreed within 0.13 meV per atom in nine of ten, but about one magnetic run in fifty ended in another state."}, "notes": ["A learned potential took the relaxation's first steps, and DFT finished it. No distortion of lower symmetry was looked for, except any that an order of spins or orbitals brings, so the crystal may be unstable against one.", "The hull is built from a list of measured and predicted phases of these elements, in the same method. Most of those were relaxed by a learned potential and then loosely by DFT, which in a few left the potential's cell as it was.", "In our tests the cohesive energies of 22 transition metals missed by 0.4 eV per atom on average, and a compound carries its elements' errors in proportion.", "The states at the Fermi level are averaged over about 0.1 eV.", "A label such as Sc1 counts that element's sites, in the structure's order.", "The formation energy is relative to hcp Sc (ferromagnetic in r²SCAN, unlike the real metal; the moments lower that metal by about 40 meV per Sc atom) and N₂ molecules.", "Our list of phases has no other structure of this formula, so none was compared."], "structure": {"cell": {"a": 3.211, "c": 7.921}, "sites": [["Sc", "1a", 0, 0, 0], ["Sc", "2d", "1/3", "2/3", 0.3133], ["N", "2d", "1/3", "2/3", 0.8304]], "relaxed_in": "r²SCAN", "before_relaxation": {"source": "a calculated one from the Alexandria database", "space_group": "P-3m1", "cell": {"a": 3.225, "c": 7.94}, "sites": [["Sc", "1a", 0, 0, 0], ["Sc", "2d", "1/3", "2/3", 0.3137], ["N", "2d", "1/3", "2/3", 0.8296]]}}, "values": {"formation_energy_eV_per_atom": -1.748, "energy_above_hull_meV_per_atom": 13, "cohesive_energy_eV_per_atom": 6.08, "band_gap_eV": 0.0, "states_at_fermi_level_per_eV_per_atom": 0.32, "unenhanced_sommerfeld_coefficient_mJ_per_K2_per_mol_of_atoms": 0.76, "density_g_per_cm3": 3.82, "volume_Å3_per_atom": 14.14, "magnetic_order": "none", "dimensions_of_bonding": 3, "is_polar": false, "nearest_neighbours_Å": {"Sc–N": 2.18}, "neighbours": {"Sc1": "6 N at 2.29 Å and 12 Sc (6 at 3.10 and 6 at 3.21 Å) [ScN₆ octahedron]", "Sc2": "3 N at 2.18 Å and 12 Sc (3 at 3.10, 6 at 3.21 and 3 at 3.49 Å)", "N": "6 Sc (3 at 2.18 and 3 at 2.29 Å)"}, "lowest_mixture_of_other_formulas": [{"formula": "Sc6N5", "space_group": "C2/m", "share_of_atoms": 0.88, "formation_energy_eV_per_atom": -2.002, "structure_is_from": "Alexandria"}, {"formula": "Sc", "share_of_atoms": 0.12}], "energy_above_that_mixture_meV_per_atom": 13}, "notes_on_the_results": {"notes": ["Through its 6 N, Sc1 shares edges with 12 Sc, and corners with 6 Sc (Sc–N–Sc 176°). Through its 3 N, Sc2 shares edges with 3 Sc, and corners with 9 Sc (Sc–N–Sc 95 to 176°).", "The relaxed crystal is itself among the listed phases, one from Alexandria.", "No lower state came from starting with parallel spins."]}, "run_times": {"relaxation_and_ground_state": ["The learned potential PET-MAD, first guess at the structure, which DFT may not use (5 atoms): 10 s on 4 vCPUs (Intel Xeon).", "r²SCAN single point, 5 runs (5 atoms): from 4 s (605 k-points, light settings) to 12 s (605 k-points, spin-polarised, light settings) on 4 vCPUs, summing to 41 s.", "r²SCAN relaxation (5 atoms, 576 k-points, 5 steps): 6 s on 4 vCPUs (AMD EPYC).", "r²SCAN single point with band energies (5 atoms, 576 k-points, bands at 323 k-points): 6 s on 4 vCPUs (AMD EPYC).", "Together these used 4.2 vCPU-minutes."]}}